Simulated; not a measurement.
{"formula": "AmSbO4", "space_group": "P2_1/c", "property": "Mössbauer parameters", "of": {"nucleus": "121Sb"}, "method": {"name": "r²SCAN", "program": "dft", "known_error": "In our tests its isomer shifts missed 16 measured ones by 0.5 mm/s on average, and its quadrupole couplings missed 83 measured ones of various elements, three of them Sb's, by 10% in the median."}, "notes": ["The parameters are for atoms at rest. Velocities are for the γ ray of 37.13 keV. The coupling is eQVzz, for the ground level's tabulated quadrupole moment Q of −543 mb (Stone, IAEA, INDC(NDS)-0833, 2021).", "The hyperfine field rests on the calculated magnetic order, leaves out its orbital and dipolar parts, and isn't given as a value. At Sb in Pd₂MnSb it was 15% too large (Phys. Rev. C 13, OSTI 7362589).", "The isomer shift is against InSb, from the density at the nucleus by a straight line that is fitted to the measured shifts of 16 sites. In our tests that line put InSb itself at +0.47 mm/s, and not at zero. How well it ranks similar crystals hasn't been tested.", "Spin–orbit coupling is left out, which can move the gradients at and beside Am and Sb. In our tests it moved some heavy elements' by next to nothing, and Bi's in Bi₂Se₃ by over half.", "The gradients are those of the magnetic state, whose order, uneven filling of the orbitals or slight distortion can give a site a gradient or an asymmetry that the structure's symmetry forbids.", "The remaining notes are on the crystal's structure and ground state.", "Rough estimates, from structures that learned potentials relaxed, put some other structures of this formula higher, and DFT didn't calculate them.", "Nearly all the compounds of Am from which the hull is built are copies of like elements' compounds, so a missing competing phase is likelier than usual.", "A partly filled 5f shell has several states in r²SCAN, and a calculation can end in one that is up to 0.1 eV per atom above the lowest, with another gap and another ranking of the magnetic orders. In our tests against measurement, r²SCAN bound trivalent americium too weakly, by about 0.8 eV for each Am atom, and tetravalent by 0.4. So it can make americium divalent where it really isn't.", "The ground state's moments on americium are the spins alone, without the orbital moments that spin–orbit coupling brings. In trivalent americium, the usual kind, the orbital moment cancels the spin, so americium may really have no moment.", "r²SCAN puts the filled 5f levels of americium too high and the empty ones too low, so the real gap may be much wider than r²SCAN's, as it was by 1.5 to 2 eV in our tests of three dioxides.", "The ground state's two gaps alone don't show whether spin–orbit coupling has inverted the bands.", "With spin–orbit coupling a gap in r²SCAN is usually too narrow, unless the bands are inverted, so it needn't be nearer the real one than the gap without.", "r²SCAN can choose the wrong magnetic order, or give one to a crystal that really has none."], "caution": "The crystal's structure or ground state is in some doubt; see the notes after the results.", "structure": {"cell": {"a": 7.697, "b": 5.462, "c": 7.656, "beta": 100.29}, "sites": [["Am", "4e", 0.1454, 0.2291, 0.3986], ["Sb", "4e", 0.3371, 0.7327, 0.1976], ["O", "4e", 0.1221, 0.5179, 0.1696], ["O", "4e", 0.1653, -0.003, 0.1322], ["O", "4e", 0.3302, 0.6408, 0.9437], ["O", "4e", 0.4424, 0.0844, 0.8007]], "relaxed_in": "r²SCAN", "starting_structure": "a guess, made by putting other elements into another crystal's structure, with its cell estimated from like compounds, by learned potentials and a fit to DFT's volumes"}, "values": {"sites": {"Sb": {"isomer_shift_mm_per_s": 7.82, "quadrupole_coupling_mm_per_s": -2.51, "Vzz_1e21_V_per_m2": 5.72, "asymmetry": 0.17, "Vzz_axis": "at 87° to its shortest bond (to O)", "contact_hyperfine_field_T": null}}}, "ground_state": {"method": "r²SCAN", "program": "dft", "energy_above_hull_meV_per_atom": 0, "magnetic_order": "antiferromagnetic", "kind_of_order_is_decided_in_this_method": false}, "notes_on_the_results": {"notes": ["At Sb the calculation gives a contact hyperfine field of size 11.5 T.", "By Löwdin's projections, Sb's valence shell holds 0.97 s and 1.73 p electrons, of which the p orbital along the axis of Vzz holds 0.57 electrons, and the two across it 0.58 each on average. These counts move charge from anions to cations, so they compare only between sites with like neighbours, and to about 0.03 electron. In our tests an imbalance of under 0.2 electron followed the gradient poorly. In a few test crystals an s electron was worth about −19 mm/s of shift, and a p electron +1.", "The remaining notes are on the crystal's structure and ground state.", "The magnetic order is undecided, since the lowest states are too close to rank with confidence.", "The gap depends on the order: in r²SCAN and on the same k-points, another state, with a net moment of 3.0 μB per formula unit, has a gap that is 0.11 eV narrower."]}, "run_times": {"this_property": ["r²SCAN single point with electric field gradients (24 atoms, 120 k-points, spin-polarised): 92 s on 16 vCPUs (Intel Xeon).", "r²SCAN single point (24 atoms, 120 k-points, spin-polarised): 1.8 min on 16 vCPUs (Intel Xeon).", "Together these used 53 vCPU-minutes."]}}